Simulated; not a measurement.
{"formula": "Ag2SiS3", "space_group": "C2/c", "property": "elastic stiffness", "method": {"name": "r²SCAN, from the stresses under small strains with the atoms relaxed, at 0 K", "program": "dft", "known_error": "In our tests of r²SCAN on semiconductors and insulators without moments, the bulk modulus was typically 6% from the measured one (167 crystals), and the shear modulus 4%, mostly too high (57)."}, "notes": ["The remaining notes are on the crystal's structure and ground state.", "r²SCAN puts Cu's and Ag's filled d levels too high, so such a compound's gap is typically 0.6 to 1.1 eV too narrow, and can close."], "caution": "Some of these results are doubtful; see the notes after them.", "structure": {"cell": {"a": 11.406, "b": 7.126, "c": 6.339, "beta": 95.14}, "sites": [["Ag", "8f", 0.1649, 0.0137, 0.0044], ["Si", "4e", 0, 0.4207, 0.25], ["S", "4e", 0, 0.118, 0.25], ["S", "8f", 0.1236, 0.431, 0.9654]], "relaxed_in": "r²SCAN", "starting_structure": "a calculated one from the Alexandria database"}, "values": {"bulk_modulus_GPa": null, "shear_modulus_GPa": null, "young_modulus_GPa": null, "poisson_ratio": null, "elastically_stable": null, "elastic_constants_GPa": null, "density_g_per_cm3": 4.4}, "measured": ["Measured on Ag2SiS3 (monoclinic, P21/c): density 4.3988 g/cm³ (calculated from X-ray cell)."], "ground_state": {"method": "r²SCAN", "program": "dft", "energy_above_hull_meV_per_atom": 108, "magnetic_order": "none"}, "notes_on_the_results": {"notes": ["Two cells with opposite strains lie on average 0.04 meV per atom lower than they would if their stress were linear in the strain, so the stresses give no reliable elastic constants. That happens where the structure is a shallow saddle at 0 K, so that a small strain of either sign tips its atoms off their places.", "A linear fit to the stresses all the same gives, in GPa, C₁₁ = 145, C₁₂ = 42.8, C₁₃ = 29.9, C₂₂ = 41.7, C₂₃ = 35.3, C₃₃ = 101, C₄₄ = 13.9, C₅₅ = 14.6, C₆₆ = −3.2, C₁₅ = 15.7, C₂₅ = 7.0, C₃₅ = 4.3, C₄₆ = 4.1 (atoms relaxed under strains of about 1%, x along a and y in the plane of a and b). By those the crystal would be mechanically unstable, but such a fit can't show that it is. These numbers may be far off, and don't count as results.", "The remaining notes are on the crystal's structure and ground state.", "Another structure of this formula, one from the Materials Project in space group P2_1/c, lies 105 meV per atom below the crystal."]}, "run_times": {"this_property": ["r²SCAN relaxation in a fixed cell for the elastic constants, 9 runs (12 atoms, 72 k-points): from 8 s (5 steps) to 19 s (7 steps) on 16 vCPUs (AMD EPYC), summing to 1.8 min."]}}